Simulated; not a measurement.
{"title": "O₂ breaking its O–O bond, on a free monolayer of MoS₂, with one top S in 16 missing", "sort": "an etchant's dissociation", "process": "chemical etching, by neutral molecules or atoms in a vacuum, with no ions, light or solvent", "equation": "the surface + O₂(g) → O (on 1 Mo and 1 S) + O (on 3 Mo)", "notation": "A star marks an atom that is bound to the rest of the solid, a dot a dangling bond, and (g) one molecule or atom in the gas.", "surface": "a free monolayer of MoS₂, with one top S in 16 missing.", "molecules": ["O₂, oxygen"], "series": [{"series": "A molecule breaks one of its bonds on a bare surface (the surface: a free monolayer of MoS₂, with one top S in 16 missing)", "what_changes": "the etchant", "here": "O₂"}, {"series": "A molecule breaks one of its bonds on a bare surface (the etchant: O₂)", "what_changes": "the surface and its site", "here": "a free monolayer of MoS₂, with one top S in 16 missing"}], "method": {"slab": "The sheet has the bulk crystal's lattice, and one atom is held so that it can't drift. For this record DFT relaxed all but the 1 held atoms of the slab's 47 (Mo₁₆S₃₁), in a periodic cell of 12.69 by 12.69 Å at 120° (1.40 nm²) that is 17.5 Å high. The cell's sides and the held atoms' places were set beforehand, with our DFT code, another plane-wave PAW code.", "dft": "Plane-wave PAW DFT in VASP 6.6.1, with a cutoff of 500 eV, a 2×2 mesh of k-points shifted from Γ by 0.5 and 0.5 of a step, Gaussian smearing of 0.01 eV and a dipole correction. Each gas is one molecule in a box, at the same cutoff. The PAW datasets are VASP's Mo_sv_GW, O_GW_new and S_h, whose projectors are applied in real space on slabs. Structures were converged on r²SCAN+rVV10's own forces, to 0.03 eV/Å unless a doubt says otherwise, by our optimiser, in which a learned potential only chooses the next point. Each energy is then a single point from a fresh start, with its total moment held at a whole number. Where a closed shell on a slab had orbitals that polarise easily, or a narrow gap, a start with opposed moments was tried too, and a triplet if that won, if the gap was narrow or, in r²SCAN+rVV10, if one atom had filled and empty levels close together. A molecule with a small gap was tried at other total moments. Other methods began from r²SCAN+rVV10's moments, and on a slab kept an open shell's total. The lowest state is given, and that search can miss a lower one. The values in HSE06-D3(BJ), rev-vdW-DF2 and RPBE are such single points on r²SCAN+rVV10's structures, and not those methods' own minima or saddles. RPBE has no dispersion term, so can put a state that dispersion binds, as it does a large adsorbed molecule, far too high. Short launches in RPBE start each run, seed its spins, and print the charges of r²SCAN+rVV10's orbitals, which they then hold still. Their energies and forces, of which VASP can warn, aren't used. HSE06's exact exchange is on VASP's coarser grid (PRECFOCK = Fast), which by an estimate puts about 1% of such cases off by 0.02 to 0.05 eV, or over 10% of a small value.", "search": "Paths were searched with the potential PET-MAD (PET-MAD-S 1.6, learned from r²SCAN without spin), with D3(BJ) added. From 8 choices of reacting atoms it relaxed 99 poses with the bonds half made, tried to climb from 12 of them to saddles, and drove the bonds from 10 other starts, and found 15 paths, repeats included. The choices were of these sorts: with only O drawn to Mo; with O drawn to Mo and O to S; with O drawn to Mo and O to Mo. 7 of the lowest paths were then tried in DFT. The record gives one that runs downhill from the gas if there is one, and otherwise the lowest, preferring those without side reactions. Each saddle has a negative curvature in DFT, and was followed down on both sides. A lower path, or another reaction altogether, may exist. Any barrier between the gas and the path's start wasn't searched for in DFT. Beside those counts, a second search from 32 new starts, with another learned potential, offered DFT two further paths. The path that is given came from it. The lowest product was sought from poses of the whole gas, and then by 213 relaxations in another learned potential, with the fragments set down at random sites or as in like cases' products. DFT relaxed 3 of the forms that those searches gave. The times that are listed leave out those searches' runs on the potentials.", "zero_point_terms": "They are harmonic, from the vibrations of 11 atoms at and around the reacting bonds, with all the others held. DFT's are from central differences of 0.03 Å, which soften the turning of an X–H, so that a free H₂'s or HF's reads up to about 200i cm⁻¹. "}, "known_errors": ["This sort of step hasn't been checked against measurements. Where 17 saddles from the same search were set against experiments, mostly for small molecules on silicon and metals, r²SCAN+rVV10's energy from the gas was off by 0.38 eV on average (70% of their mean size), and too low in 16. These checks, and any counts of repeated searches, are from calculations in our DFT code, another code. The quickest 26 of 28 steps that were searched afresh in both codes had the same sort of outcome, though in one a search found only a part of the path. Their r²SCAN+rVV10 barriers and other energies differed by a mean 0.018 eV (under 2%), and by at most 0.05 eV but for two reaction energies (0.13 and 0.28 eV), whose searches probably found different products. The other 2 weren't compared.", "In a random 44 steps with a whole barrier, a harder search from another seed moved that by a mean 0.04 eV (3%), and lowered no highest saddle by over 0.05 eV, but in two it found only a barrier 0.3 or 0.5 eV (5 or 48%) higher. Of eight with a partial or stray path, it lowered one by 1.05 eV (75% of those barriers' mean). Of 11 with no barrier, it gave a saddle in one. ", "Energies are electronic ones, extrapolated to no smearing, with no zero-point, thermal or entropy terms and no spin–orbit coupling. They hold for this slab and coverage, and the slab's size wasn't varied for this case.", "The usual search tries only some starts, at nearby pairs of sites, so for a dissociation it can miss a much easier route, such as an attack from another side or by a farther atom."], "doubts": ["Some of these results are doubtful; see the notes after them."], "reacting_bonds": {"mechanism_searched": "One O–O bond parts. The halves were drawn towards open atoms of the surface, but are free to end anywhere, or to part further.", "site_and_mechanism": "with O drawn to Mo and O to S", "bonds_to_break": ["O48–O49"], "pairs_that_the_search_drew_together": ["Mo20–O48", "S43–O49"]}, "outcome": "One saddle was found on the path. The lowest product found is O (on 1 S) + O (on 3 Mo).", "values": [{"quantity": "barrier", "definition": "The energy of the saddle less that of the path's start.", "eV": {"r²SCAN+rVV10": 1.05, "HSE06-D3(BJ)": 1.38, "rev-vdW-DF2": 0.88, "RPBE": 0.89}, "agreement": "The slab's 3 methods with dispersion span 0.50 eV, or 48% of r²SCAN+rVV10's value.", "zero_point_term_to_add_eV": {"r²SCAN+rVV10": -0.06}}, {"quantity": "saddle's energy from the gas", "definition": "The energy of the saddle less that of the reactants apart. It's negative where the saddle lies below the gas's level.", "eV": {"r²SCAN+rVV10": -1.18, "HSE06-D3(BJ)": -0.67, "rev-vdW-DF2": -1.42, "RPBE": -0.21}, "agreement": "The slab's 3 methods with dispersion agree on the sign, and span 0.75 eV, or 64% of r²SCAN+rVV10's value. RPBE, without dispersion, has the same sign as r²SCAN+rVV10.", "zero_point_term_to_add_eV": {"r²SCAN+rVV10": 0.03}}, {"quantity": "reverse barrier", "definition": "The energy of the saddle less that of the path's end.", "eV": {"r²SCAN+rVV10": 2.72, "HSE06-D3(BJ)": 2.97, "rev-vdW-DF2": 2.48, "RPBE": 2.53}, "agreement": "The slab's 3 methods with dispersion span 0.49 eV, or 18% of r²SCAN+rVV10's value.", "zero_point_term_to_add_eV": {"r²SCAN+rVV10": -0.06}}, {"quantity": "adsorption energy", "definition": "The energy of the path's start less that of the reactants apart. It's negative where the gas binds, before it reacts. Only places near the reacting sites were searched.", "eV": {"r²SCAN+rVV10": -2.23, "HSE06-D3(BJ)": -2.04, "rev-vdW-DF2": -2.3, "RPBE": -1.1}, "agreement": "The slab's 3 methods with dispersion agree on the sign, and span 0.26 eV, or 12% of r²SCAN+rVV10's value. RPBE, without dispersion, has the same sign as r²SCAN+rVV10.", "zero_point_term_to_add_eV": {"r²SCAN+rVV10": 0.09}}, {"quantity": "reaction energy", "definition": "The energy of the path's end less that of the reactants apart. It's negative where the step releases energy. The product is the minimum in which this path ends, and may not be the lowest.", "eV": {"r²SCAN+rVV10": -3.9, "HSE06-D3(BJ)": -3.63, "rev-vdW-DF2": -3.9, "RPBE": -2.74}, "agreement": "The slab's 3 methods with dispersion agree on the sign, and span 0.27 eV, or 7% of r²SCAN+rVV10's value. RPBE, without dispersion, has the same sign as r²SCAN+rVV10.", "zero_point_term_to_add_eV": {"r²SCAN+rVV10": 0.09}}, {"quantity": "reaction energy to the lowest product found", "definition": "The energy of the same bond's splitting, to the lowest product of a separate search over sites and conformers, which a learned potential proposed and DFT relaxed. No path to that product was calculated. This case's series take this value. In it O48 is bonded to Mo31, Mo32 and Mo20; O49 is bonded to S45.", "eV": {"r²SCAN+rVV10": -4.89, "HSE06-D3(BJ)": -4.63, "rev-vdW-DF2": -4.79, "RPBE": -3.87}, "agreement": "The slab's 3 methods with dispersion agree on the sign, and span 0.26 eV, or 5% of r²SCAN+rVV10's value. RPBE, without dispersion, has the same sign as r²SCAN+rVV10."}], "rate_constants": {"about": "log₁₀ of rates in s⁻¹ over one saddle at one site, by harmonic transition-state theory. Each takes its method's energies, and r²SCAN+rVV10's quantum vibrations of the atoms that the zero-point terms cover, with those under 50 cm⁻¹ raised to that. The spread is that of the methods with dispersion. It isn't the whole error, since tunnelling, other paths, anharmonic motion and the other atoms' entropy are left out. None is given where a barrier is too low for the theory, or from a molecule that the method binds by under 3kT. They haven't been checked against measurements, and aren't rates of growth or etching.", "tables": [{"of": "From the path's start over the saddle. The molecule can desorb instead, so this doesn't rank gases by how readily they react.", "rates": [{"celsius": 25, "log10_per_second": {"r²SCAN+rVV10": -4.0, "HSE06-D3(BJ)": -9.5, "rev-vdW-DF2": -1.0, "RPBE": -1.1}, "spread_in_decades": 8.5}, {"celsius": 250, "log10_per_second": {"r²SCAN+rVV10": 3.5, "HSE06-D3(BJ)": 0.4, "rev-vdW-DF2": 5.2, "RPBE": 5.1}, "spread_in_decades": 4.8}, {"celsius": 600, "log10_per_second": {"r²SCAN+rVV10": 7.5, "HSE06-D3(BJ)": 5.6, "rev-vdW-DF2": 8.5, "RPBE": 8.5}, "spread_in_decades": 2.9}]}, {"of": "Backwards from the path's end over the saddle.", "rates": [{"celsius": 25, "log10_per_second": {"r²SCAN+rVV10": -32.2, "HSE06-D3(BJ)": -36.3, "rev-vdW-DF2": -28.0, "RPBE": -28.9}, "spread_in_decades": 8.3}, {"celsius": 250, "log10_per_second": {"r²SCAN+rVV10": -12.6, "HSE06-D3(BJ)": -14.9, "rev-vdW-DF2": -10.2, "RPBE": -10.7}, "spread_in_decades": 4.7}, {"celsius": 600, "log10_per_second": {"r²SCAN+rVV10": -2.2, "HSE06-D3(BJ)": -3.6, "rev-vdW-DF2": -0.7, "RPBE": -1.0}, "spread_in_decades": 2.9}]}]}, "states": {"about": "All of these are r²SCAN+rVV10's, unless a key names another method. An atom's number is its place in the cell, and a bonded neighbour is any atom within about 1.3 times the sum of the covalent radii, which at a saddle can be a mere contact. Energies count from the surface before the step, with any arriving gas far away. An imaginary wavenumber is from DFT's curvature along a direction that the optimiser's model gave, so its size is roughly a lower limit. Stiff vibrations are the harmonic ones above 1300 cm⁻¹, of the atoms around the reacting bonds alone. An atom's moment is that within its Voronoi cell. A slab's gap and edges are those of the whole thin slab at its k-points, surface states and underside included, so they aren't the material's own. Those points omit Γ, so they can overstate even the slab's gap, and serve only to compare states. Where a molecule has no bound empty level, its LUMO is a state of its box. The dipole is the whole cell's, and is positive where its positive end is on top. Bader's charges are from VASP's smooth valence density, in basins that critic2 found, and in tests lay up to 0.23 e from those of our DFT code (about 6% of Si's, and 10% of H's). ", "in_order": [{"state": "the surface before the step", "is": "a minimum", "bonded_neighbours_Å": {"Mo20": "S16 2.37, S1 2.39, S4 2.39, S33 2.39, S36 2.40", "S43": "Mo27 2.39, Mo31 2.39, Mo26 2.43"}, "bader_charges_e": {"Mo20": 1.14, "S43": -0.67}, "gap_eV": {"r²SCAN+rVV10": 1.22, "HSE06-D3(BJ)": 1.68}, "band_edges_from_the_vacuum_eV": {"r²SCAN+rVV10": {"highest_filled": -6.07, "lowest_empty": -4.85}, "HSE06-D3(BJ)": {"highest_filled": -6.28, "lowest_empty": -4.6}}, "dipole_e_Å": 0.0}, {"state": "the arriving gas", "is": "a molecule of O₂", "lengths_Å": {"O48–O49": 1.21}, "stiff_vibrations_per_cm": [1638], "bonded_neighbours_Å": {"O48": "O49 1.21", "O49": "O48 1.21"}, "bader_charges_e": {"O48": 0.0, "O49": 0.0}, "moments_muB": {"molecule": 2.0, "O48": 1.0, "O49": 1.0}, "homo_lumo_gap_eV": {"r²SCAN+rVV10": 3.45, "HSE06-D3(BJ)": 5.28}}, {"state": "the path's start", "is": "a minimum", "energy_eV": -2.23, "lengths_Å": {"O48–O49": 1.42, "Mo20–O48": 2.1, "S43–O49": 2.64}, "bonded_neighbours_Å": {"Mo20": "O48 2.10, S1 2.38, S16 2.39, S33 2.39, S36 2.40, S4 2.41", "S43": "Mo26 2.38, Mo31 2.39, Mo27 2.40", "O48": "O49 1.42, Mo20 2.10, Mo32 2.10", "O49": "O48 1.42, Mo31 2.04"}, "bader_charges_e": {"Mo20": 1.42, "S43": -0.6, "O48": -0.61, "O49": -0.51, "sum over the atoms from the gas": -1.12}, "gap_eV": {"r²SCAN+rVV10": 1.72, "HSE06-D3(BJ)": 2.19}, "dipole_e_Å": -0.06, "other_bonds_since_the_reactants": "Mo31–O49 and Mo32–O48 formed"}, {"state": "the saddle", "is": "a saddle", "energy_eV": -1.18, "lengths_Å": {"O48–O49": 1.9, "Mo20–O48": 2.01, "S43–O49": 1.92}, "imaginary_wavenumber_per_cm": 482, "bonded_neighbours_Å": {"Mo20": "O48 2.01, S1 2.39, S16 2.39, S33 2.40, S36 2.40, S4 2.42", "S43": "O49 1.92, Mo31 2.40, Mo27 2.41, Mo26 2.47", "O48": "Mo20 2.01, Mo32 2.02", "O49": "S43 1.92, Mo31 2.00"}, "bader_charges_e": {"Mo20": 1.48, "S43": -0.29, "O48": -0.87, "O49": -0.64, "sum over the atoms from the gas": -1.51}, "gap_eV": {"r²SCAN+rVV10": 0.98, "HSE06-D3(BJ)": 1.53}, "dipole_e_Å": -0.05, "other_bonds_since_the_reactants": "Mo31–O49 and Mo32–O48 formed"}, {"state": "the path's end", "is": "a minimum", "energy_eV": -3.9, "lengths_Å": {"O48–O49": 2.49, "Mo20–O48": 2.02, "S43–O49": 1.57}, "bonded_neighbours_Å": {"Mo20": "O48 2.02, S1 2.39, S33 2.40, S4 2.40, S16 2.41, S36 2.42", "S43": "O49 1.57, Mo27 2.44, Mo26 2.46, Mo31 3.01", "O48": "Mo20 2.02, Mo31 2.03, Mo32 2.06", "O49": "S43 1.57, Mo31 2.10"}, "bader_charges_e": {"Mo20": 1.44, "S43": 0.41, "O48": -1.02, "O49": -1.15, "sum over the atoms from the gas": -2.17}, "gap_eV": {"r²SCAN+rVV10": 1.7, "HSE06-D3(BJ)": 2.15}, "dipole_e_Å": -0.06, "other_bonds_since_the_reactants": "Mo31–O48, Mo31–O49 and Mo32–O48 formed, and Mo31–S43 parted"}]}, "structures": {"about": "Positions in Å of the reacting groups and the atoms that hold them, with the vacuum along +z. The minima and saddles are r²SCAN+rVV10's. The slab is periodic in its plane, so two bonded atoms may be printed a cell apart.", "the path's start": "S1 -4.76 11.91 6.05; S4 -3.21 9.18 6.10; S16 -6.35 9.11 6.18; Mo20 -4.78 10.14 7.65; Mo26 -7.95 4.55 7.61; Mo27 -9.50 7.33 7.66; Mo31 -6.35 7.23 7.70; Mo32 -7.93 10.14 7.65; S33 -4.75 11.97 9.18; S36 -3.23 9.17 9.20; S43 -7.97 6.32 9.19; O48 -6.35 9.77 8.98; O49 -6.35 8.40 9.37", "the saddle": "S1 -4.76 11.91 6.05; S4 -3.23 9.20 6.07; S16 -6.36 9.10 6.12; Mo20 -4.83 10.12 7.64; Mo26 -7.92 4.58 7.59; Mo27 -9.52 7.36 7.60; Mo31 -6.39 7.19 7.58; Mo32 -7.89 10.14 7.62; S33 -4.76 11.98 9.16; S36 -3.24 9.17 9.17; S43 -7.98 6.44 9.21; O48 -6.36 9.75 8.88; O49 -6.85 7.98 9.36", "the path's end": "S1 -4.76 11.91 6.05; S4 -3.17 9.17 6.05; S16 -6.35 9.12 5.98; Mo20 -4.80 10.06 7.57; Mo26 -7.97 4.52 7.74; Mo27 -9.60 7.31 7.70; Mo31 -6.28 7.47 7.74; Mo32 -7.87 10.03 7.63; S33 -4.79 11.85 9.17; S36 -3.22 9.17 9.16; S43 -8.37 6.20 9.49; O48 -6.28 9.26 8.69; O49 -7.11 7.11 9.64"}, "notes_on_the_results": {"doubts": ["Another proposed path, which might be lower, came to nothing in DFT. It reacted in another way first.", "The total spin changes between the reactants apart and the path's start. The crossing between the spin states wasn't calculated, and may lie higher or slow the step."]}, "run_times": ["search for the step's paths with the learned potential PET-MAD and D3(BJ) (49 atoms): 758 s on 16 vCPUs (AMD EPYC).", "starts for a second search with the learned potential PET-MAD and D3(BJ) (49 atoms): 137 s on 8 vCPUs (AMD EPYC).", "searches for saddles and their ends with a learned potential, and not DFT (49 atoms): 115 s on one shared H100.", "single points on a second search's paths with the learned potential PET-MAD and D3(BJ) (49 atoms): 33 s on 4 vCPUs (AMD EPYC).", "r²SCAN+rVV10 relaxation in VASP, with the learned potential PET-MAD choosing the steps, 11 runs (47 to 49 atoms): 303 to 3,137 s each on 32 vCPUs (AMD EPYC, Intel Xeon).", "r²SCAN+rVV10 single point in VASP, after a rough start in RPBE, 19 runs (47 to 49 atoms): 687 to 3,223 s each on 32 vCPUs (AMD EPYC, Intel Xeon).", "r²SCAN+rVV10 relaxation of a molecule in VASP, with the learned potential PET-MAD choosing the steps (2 atoms): 359 s on 8 vCPUs (AMD EPYC).", "r²SCAN+rVV10 single point of a molecule in VASP, after a rough start in RPBE (2 atoms): 502 s on 8 vCPUs (AMD EPYC).", "r²SCAN+rVV10 search for saddles and their ends in VASP, with the learned potential PET-MAD choosing the steps, 2 runs (49 atoms): 23,914 to 87,702 s each on 32 vCPUs (AMD EPYC).", "rev-vdW-DF2 single point in VASP, after a rough start in RPBE, 5 runs (47 to 49 atoms): 702 to 833 s each on 16 vCPUs (AMD EPYC, Intel Xeon).", "RPBE single point in VASP, after a rough start in RPBE, 5 runs (47 to 49 atoms): 392 to 794 s each on 16 vCPUs (AMD EPYC, Intel Xeon).", "HSE06-D3(BJ) single point in VASP, after a rough start in RPBE, 5 runs (47 to 49 atoms): 3,330 to 8,079 s each on 32 vCPUs (AMD EPYC).", "rev-vdW-DF2 single point of a molecule in VASP, after a rough start in RPBE (2 atoms): 573 s on 8 vCPUs (AMD EPYC).", "RPBE single point of a molecule in VASP, after a rough start in RPBE (2 atoms): 267 s on 8 vCPUs (AMD EPYC).", "HSE06-D3(BJ) single point of a molecule in VASP, after a rough start in RPBE (2 atoms): 186 s on 8 vCPUs (AMD EPYC).", "r²SCAN+rVV10 force constants by finite differences in VASP, 4 runs (47 to 49 atoms): 6,314 to 7,832 s each on 32 vCPUs (AMD EPYC, Intel Xeon).", "r²SCAN+rVV10 force constants by finite differences in VASP (2 atoms): 1,405 s on 8 vCPUs (AMD EPYC)."]}